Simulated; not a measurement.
{"title": "H₂(g) + CH₃* → H* + CH₄(g), at a surface In atom at the trench's edge on InAs(001)-β2(2×4)", "sort": "exchange with a surface group", "process": "epitaxy on InAs from the vapour, or its doping, pretreatment or contamination", "equation": "H₂(g) + CH₃* → H* + CH₄(g)", "surface": "InAs(001)-β2(2×4): two As dimers on top and one in a trench. It is clean but for the reacting site. The site is a threefold atom at the trench's edge and the dimer atom that it bears (In and As), of which the first bears CH₃ and the second H. The step takes place at the first of those two atoms. In the equation, * marks a group on the surface.", "molecules": ["hydrogen"], "series": [{"series": "exchange with a surface group, as the crystal changes (reaction: H₂(g) + CH₃* → H* + CH₄(g); face: (001)-β2(2×4); cover of the other sites: none; site: a threefold atom at the trench's edge and the dimer atom that it bears; other atom's group: H)", "what_changes": "the crystal", "here": "InAs, at a surface In atom at the trench's edge"}, {"series": "exchange with a surface group, as the reaction changes (crystal: InAs; face: (001)-β2(2×4); cover of the other sites: none; other atom's group: H; at a surface In atom at the trench's edge)", "what_changes": "the reaction", "here": "H₂(g) + CH₃* → H* + CH₄(g)"}], "method": {"slab": "The slab has 7 atomic layers, and was built at the bulk's r²SCAN+rVV10 lattice constants. Its lowest two layers are held, as is the underside's ending of H on three dangling bonds in four. The top's reconstruction and cover were chosen, and weren't tested against others. For this record DFT relaxed all but the 56 held atoms of the slab's 129 (In₄₄As₅₆CH₂₈), in a periodic cell of 17.20 by 17.20 Å at 90° (2.96 nm²) that is 25 Å high.", "dft": "Plane-wave PAW DFT in our DFT code, with a cutoff of 510 eV (around which the plane waves fade out), the single k-point (0.25, 0.25), Gaussian smearing of 0.02 eV and a dipole correction. Each gas is one molecule in a box, at the same cutoff. Structures were converged on r²SCAN+rVV10's own forces, to 0.03 eV/Å unless a doubt says otherwise, by our optimiser, in which a learned potential only chooses the next point. Each energy is then a single point with a search for lower electronic states, magnetic ones included. The values in HSE06-D3(BJ), rev-vdW-DF2 and RPBE are such single points on r²SCAN+rVV10's structures, and not those methods' own minima or saddles. RPBE has no dispersion term, so can put a state that dispersion binds, as it does a large adsorbed molecule, far too high.", "search": "Paths were searched with the potential PET-MAD (PET-MAD-S 1.6, learned from r²SCAN without spin), with D3(BJ) added. From 2 choices of reacting atoms it relaxed 102 poses with the bonds half made, tried to climb from 8 of them to saddles, and drove the bonds from 10 other starts, and found 18 paths, repeats included. A first search, which drew the gas to the group's own site, gave a higher path. This one drew it to the bare atoms beside that site. 2 of the lowest paths were then tried in DFT. The record gives one that runs downhill from the gas if there is one, and otherwise the lowest, preferring those without side reactions. Each saddle has a negative curvature in DFT, and was followed down on both sides. A lower path, or another reaction altogether, may exist. Any barrier between the gas and the path's start wasn't searched for in DFT.", "zero_point_terms": "They are harmonic, from the vibrations of 14 atoms at and around the reacting bonds, with all the others held. Each is for r²SCAN+rVV10's own states, and needn't suit a method whose value is between others.", "warnings": "The optimiser's points go through the program's interface for dynamics, which can warn of a trajectory's energy whenever the search jumps to an unrelated structure. A real change of electronic state at a given structure shows against its single point, and is then listed as a doubt."}, "known_errors": ["This sort of step hasn't been checked against measurements. Where 17 of our saddles' energies from the gas were set against experiments, mostly for small molecules on silicon and metals, r²SCAN+rVV10 was off by 0.38 eV on average (70% of their mean size), and too low in 16. On the same structures the error was 0.30 eV (55%) in rev-vdW-DF2, 0.28 eV (51%) in RPBE.", "In 94 random steps of this kind, a second search with two to four times the tries found a path more than 0.1 eV lower, or one with no barrier, in 6, where barriers averaged 1.0 eV. Six slower ones hadn't ended, and neither search can find a mechanism that wasn't among its routes.", "On our structures, mostly of non-metals, VASP's single points repeated 133 of r²SCAN+rVV10's barriers to 0.008 eV on average (1% of their mean size), and 159 reaction energies to 0.012 eV (1%). A finer k-mesh moved such values by under 0.01 eV on average (under 1%), and by 0.17 eV at most.", "Energies are electronic ones, extrapolated to no smearing, with no zero-point, thermal or entropy terms and no spin–orbit coupling. They hold for this slab and coverage, and the slab's size wasn't varied for this case."], "reacting_bonds": {"site_and_mechanism": "the molecule's H atom bonds to the surface group's C atom, and the rest of the molecule stays on the surface", "bonds_to_form": ["H131–C126"], "bonds_to_break": ["H130–H131", "In14–C126"], "pairs_that_the_search_drew_together": ["H130–In17"]}, "outcome": "One saddle was found on the path.", "values": [{"quantity": "barrier", "definition": "The energy of the saddle less that of the path's start.", "eV": {"r²SCAN+rVV10": 1.34, "HSE06-D3(BJ)": 1.43, "rev-vdW-DF2": 1.37, "RPBE": 1.52}, "agreement": "The slab's 3 methods with dispersion span 0.09 eV, or 7% of r²SCAN+rVV10's value.", "zero_point_term_to_add_eV": {"r²SCAN+rVV10": 0.0}}, {"quantity": "saddle's energy from the gas", "definition": "The energy of the saddle less that of the reactants apart. It's negative where the saddle lies below the gas's level.", "eV": {"r²SCAN+rVV10": 1.25, "HSE06-D3(BJ)": 1.3, "rev-vdW-DF2": 1.3, "RPBE": 1.58}, "agreement": "The slab's 3 methods with dispersion agree on the sign, and span 0.05 eV, or 4% of r²SCAN+rVV10's value. RPBE, without dispersion, has the same sign as r²SCAN+rVV10.", "zero_point_term_to_add_eV": {"r²SCAN+rVV10": 0.06}}, {"quantity": "reverse barrier", "definition": "The energy of the saddle less that of the path's end.", "eV": {"r²SCAN+rVV10": 1.45, "HSE06-D3(BJ)": 1.52, "rev-vdW-DF2": 1.43, "RPBE": 1.52}, "agreement": "The slab's 3 methods with dispersion span 0.09 eV, or 6% of r²SCAN+rVV10's value.", "zero_point_term_to_add_eV": {"r²SCAN+rVV10": -0.1}}, {"quantity": "largest rise", "definition": "Each method's own largest rise from one state to a later one, between the reactants and the products, among the states that it calculated. In r²SCAN+rVV10 it's from the path's start to the saddle.", "eV": {"r²SCAN+rVV10": 1.34, "HSE06-D3(BJ)": 1.43, "rev-vdW-DF2": 1.37, "RPBE": 1.58}, "agreement": "The slab's 3 methods with dispersion span 0.09 eV, or 7% of r²SCAN+rVV10's value.", "zero_point_term_to_add_eV": {"r²SCAN+rVV10": 0.0}}, {"quantity": "adsorption energy", "definition": "The energy of the path's start less that of the reactants apart. It's negative where the gas binds, before it reacts. Only places near the reacting sites were searched.", "eV": {"r²SCAN+rVV10": -0.09, "HSE06-D3(BJ)": -0.12, "rev-vdW-DF2": -0.06, "RPBE": 0.06}, "agreement": "The slab's 3 methods with dispersion agree on the sign, and span 0.06 eV. RPBE, without dispersion, has the opposite sign to r²SCAN+rVV10.", "zero_point_term_to_add_eV": {"r²SCAN+rVV10": 0.06}}, {"quantity": "reaction energy", "definition": "The energy of the products apart less that of the reactants apart. It's negative where the step releases energy. The surface after was relaxed from this path's end, and may not be in its lowest form.", "eV": {"r²SCAN+rVV10": 0.06, "HSE06-D3(BJ)": 0.07, "rev-vdW-DF2": 0.06, "RPBE": -0.07}, "agreement": "The slab's 3 methods with dispersion agree on the sign, and span 0.01 eV. RPBE, without dispersion, has the opposite sign to r²SCAN+rVV10.", "zero_point_term_to_add_eV": {"r²SCAN+rVV10": 0.14}}, {"quantity": "reaction energy to the lowest product found", "definition": "The same equation's energy, to the lowest product of a separate search over sites and conformers, which a learned potential proposed and DFT relaxed. The only path that was found to it lay higher. This case's series take this value. Its route or site, before it relaxed: the product of the first search's path. In it In14 is bonded to H130, As31, As27 and As4; H130 is bonded to In14.", "eV": {"r²SCAN+rVV10": -0.37, "HSE06-D3(BJ)": -0.37, "rev-vdW-DF2": -0.33, "RPBE": -0.48}, "agreement": "The slab's 3 methods with dispersion agree on the sign, and span 0.04 eV, or 11% of r²SCAN+rVV10's value. RPBE, without dispersion, has the same sign as r²SCAN+rVV10."}, {"quantity": "reaction energy before anything leaves", "definition": "The energy of the path's end less that of the reactants apart.", "eV": {"r²SCAN+rVV10": -0.2, "HSE06-D3(BJ)": -0.22, "rev-vdW-DF2": -0.13, "RPBE": 0.05}, "agreement": "The slab's 3 methods with dispersion agree on the sign, and span 0.09 eV, or 45% of r²SCAN+rVV10's value. RPBE, without dispersion, has the opposite sign to r²SCAN+rVV10.", "zero_point_term_to_add_eV": {"r²SCAN+rVV10": 0.16}}, {"quantity": "desorption energy of what leaves", "definition": "The energy of the products apart less that of the path's end. It includes the surface's relaxation afterwards, and no barrier to it was searched for.", "eV": {"r²SCAN+rVV10": 0.25, "HSE06-D3(BJ)": 0.29, "rev-vdW-DF2": 0.19, "RPBE": -0.12}, "agreement": "The slab's 3 methods with dispersion agree on the sign, and span 0.10 eV, or 40% of r²SCAN+rVV10's value. RPBE, without dispersion, has the opposite sign to r²SCAN+rVV10.", "zero_point_term_to_add_eV": {"r²SCAN+rVV10": -0.02}}], "rate_constants": {"about": "log₁₀ of rates in s⁻¹ over one saddle at one site, by harmonic transition-state theory. Each takes its method's energies, and r²SCAN+rVV10's quantum vibrations of the atoms that the zero-point terms cover, with those under 50 cm⁻¹ raised to that. The spread is that of the methods with dispersion. It isn't the whole error, since tunnelling, other paths, anharmonic motion and the other atoms' entropy are left out. None is given where a barrier is too low for the theory, or from a molecule that the method binds by under 3kT. They haven't been checked against measurements, and aren't rates of growth or etching.", "tables": [{"of": "From the gas over the saddle. It's for a free site and an ideal gas at 1 Torr, and holds while adsorbed molecules mostly desorb again. None is given where they would mostly fill the site.", "rates": [{"celsius": 400, "log10_per_second": {"r²SCAN+rVV10": -6.5, "HSE06-D3(BJ)": -6.9, "rev-vdW-DF2": -6.9, "RPBE": -8.9}, "spread_in_decades": 0.4}, {"celsius": 550, "log10_per_second": {"r²SCAN+rVV10": -4.8, "HSE06-D3(BJ)": -5.1, "rev-vdW-DF2": -5.1, "RPBE": -6.8}, "spread_in_decades": 0.3}, {"celsius": 700, "log10_per_second": {"r²SCAN+rVV10": -3.6, "HSE06-D3(BJ)": -3.9, "rev-vdW-DF2": -3.9, "RPBE": -5.3}, "spread_in_decades": 0.3}]}, {"of": "Backwards from the path's end over the saddle. The molecule can desorb instead, so this doesn't rank gases by how readily they react.", "rates": [{"celsius": 400, "log10_per_second": {"r²SCAN+rVV10": 0.5, "HSE06-D3(BJ)": -0.1, "rev-vdW-DF2": null, "RPBE": null}}, {"celsius": 550, "log10_per_second": {"r²SCAN+rVV10": 2.3, "HSE06-D3(BJ)": 1.8, "rev-vdW-DF2": null, "RPBE": null}}, {"celsius": 700, "log10_per_second": {"r²SCAN+rVV10": null, "HSE06-D3(BJ)": 3.2, "rev-vdW-DF2": null, "RPBE": null}}]}]}, "states": {"about": "All of these are r²SCAN+rVV10's, unless a key names another method. An atom's number is its place in the cell, and a bonded neighbour is any atom within about 1.3 times the sum of the covalent radii, which at a saddle can be a mere contact. Energies count from the surface before the step, with any arriving gas far away. An imaginary wavenumber is from DFT's curvature along a direction that the optimiser's model gave, so its size is a lower limit. Stiff vibrations are the harmonic ones above 1300 cm⁻¹, of the atoms around the reacting bonds alone. Bader's charges are left out where their basins were doubtful, and on a slab with covalent bonds between like atoms, where their signs can mislead. Löwdin's are on another scale, and are too positive by the electrons that their orbitals miss, as their mean shows. A slab's gap and edges are those of the whole thin slab at its k-points, surface states and underside included, so they aren't the material's own. Those points omit Γ, so they can overstate even the slab's gap, and serve only to compare states. Where a molecule has no bound empty level, its LUMO is a state of its box. The dipole is the whole cell's, and is positive where its positive end is on top.", "in_order": [{"state": "the surface before the step", "is": "a minimum", "lengths_Å": {"In14–C126": 2.17}, "stiff_vibrations_per_cm": [1442, 1443, 2183, 3039, 3128, 3138], "bonded_neighbours_Å": {"In14": "C126 2.17, As31 2.65, As27 2.70, As4 2.72", "In17": "As31 2.60, As6 2.60, As35 2.63", "C126": "H129 1.09, H128 1.09, H127 1.09, In14 2.17"}, "loewdin_charges_e": {"In14": 0.48, "In17": 0.38, "C126": -0.75, "mean of all atoms": 0.03}, "gap_eV": {"r²SCAN+rVV10": 1.13, "HSE06-D3(BJ)": 1.5}, "band_edges_from_the_vacuum_eV": {"r²SCAN+rVV10": {"highest_filled": -5.13, "lowest_empty": -4.0}, "HSE06-D3(BJ)": {"highest_filled": -5.33, "lowest_empty": -3.83}}, "dipole_e_Å": -0.42}, {"state": "the arriving gas", "is": "a molecule of H₂", "lengths_Å": {"H130–H131": 0.74}, "stiff_vibrations_per_cm": [4431], "bonded_neighbours_Å": {"H130": "H131 0.74", "H131": "H130 0.74"}, "loewdin_charges_e": {"H130": 0.04, "H131": 0.04, "mean of all atoms": 0.04}, "homo_lumo_gap_eV": {"r²SCAN+rVV10": 10.91, "HSE06-D3(BJ)": 11.48}}, {"state": "the path's start", "is": "a minimum", "energy_eV": -0.09, "lengths_Å": {"H131–C126": 3.91, "H130–H131": 0.75, "In14–C126": 2.17, "H130–In17": 2.93}, "stiff_vibrations_per_cm": [1441, 1443, 2183, 3036, 3126, 3140, 4321], "bonded_neighbours_Å": {"In14": "C126 2.17, As31 2.65, As27 2.70, As4 2.72", "In17": "As31 2.60, As6 2.60, As35 2.63", "C126": "H129 1.09, H128 1.09, H127 1.09, In14 2.17", "H130": "H131 0.75", "H131": "H130 0.75"}, "loewdin_charges_e": {"In14": 0.47, "In17": 0.37, "C126": -0.75, "H130": 0.04, "H131": 0.05, "mean of all atoms": 0.03}, "gap_eV": {"r²SCAN+rVV10": 1.14, "HSE06-D3(BJ)": 1.5}, "dipole_e_Å": -0.4}, {"state": "the saddle", "is": "a saddle", "energy_eV": 1.25, "lengths_Å": {"H131–C126": 1.45, "H130–H131": 1.01, "In14–C126": 2.41, "H130–In17": 1.97}, "angles_deg": {"H130–H131–C126": 161, "In14–C126–H131": 73}, "imaginary_wavenumber_per_cm": 1194, "stiff_vibrations_per_cm": [1391, 1449, 1484, 1489, 2185, 2931, 3049, 3130], "bonded_neighbours_Å": {"In14": "C126 2.41, As31 2.59, As4 2.68, As27 2.69", "In17": "H130 1.97, As31 2.61, As6 2.63, As35 2.70", "C126": "H128 1.09, H127 1.09, H129 1.10, In14 2.41", "H130": "In17 1.97", "H131": "none"}, "loewdin_charges_e": {"In14": 0.45, "In17": 0.33, "C126": -0.74, "H130": -0.13, "H131": 0.18, "mean of all atoms": 0.03}, "gap_eV": {"r²SCAN+rVV10": 1.11, "HSE06-D3(BJ)": 1.48}, "dipole_e_Å": -0.38}, {"state": "the path's end", "is": "a minimum", "energy_eV": -0.2, "lengths_Å": {"H131–C126": 1.09, "H130–H131": 2.91, "In14–C126": 3.23, "H130–In17": 1.74}, "bonded_neighbours_Å": {"In14": "As31 2.57, As27 2.61, As4 2.66", "In17": "H130 1.74, As6 2.67, As31 2.67, As35 2.72", "C126": "H127 1.09, H131 1.09, H129 1.09, H128 1.09", "H130": "In17 1.74", "H131": "C126 1.09"}, "loewdin_charges_e": {"In14": 0.4, "In17": 0.28, "C126": -0.64, "H130": -0.13, "H131": 0.2, "mean of all atoms": 0.03}, "gap_eV": {"r²SCAN+rVV10": 1.11, "HSE06-D3(BJ)": 1.48}, "dipole_e_Å": -0.46}, {"state": "the surface after the step", "is": "a minimum", "lengths_Å": {"H130–In17": 1.74}, "stiff_vibrations_per_cm": [1733, 2190], "bonded_neighbours_Å": {"In14": "As31 2.57, As27 2.61, As4 2.66", "In17": "H130 1.74, As6 2.67, As31 2.68, As35 2.72", "H130": "In17 1.74"}, "loewdin_charges_e": {"In14": 0.4, "In17": 0.28, "H130": -0.12, "mean of all atoms": 0.03}, "gap_eV": {"r²SCAN+rVV10": 1.1, "HSE06-D3(BJ)": 1.47}, "band_edges_from_the_vacuum_eV": {"r²SCAN+rVV10": {"highest_filled": -5.18, "lowest_empty": -4.08}, "HSE06-D3(BJ)": {"highest_filled": -5.37, "lowest_empty": -3.91}}, "dipole_e_Å": -0.51}, {"state": "the leaving gas", "is": "a molecule of CH₄", "lengths_Å": {"H131–C126": 1.09}, "bonded_neighbours_Å": {"C126": "H131 1.09, H128 1.09, H129 1.09, H127 1.09", "H131": "C126 1.09"}, "loewdin_charges_e": {"C126": -0.65, "H131": 0.21, "mean of all atoms": 0.04}, "homo_lumo_gap_eV": {"r²SCAN+rVV10": 9.74, "HSE06-D3(BJ)": 10.18}}]}, "structures": {"about": "Positions in Å of the reacting groups and the atoms that hold them, with the vacuum along +z. The slab is periodic in its plane, so two bonded atoms may be printed a cell apart. The minima and saddles are r²SCAN+rVV10's.", "the path's start": "As4 8.68 7.45 15.77; As6 8.66 9.89 16.21; In14 11.01 6.61 14.63; In17 10.27 10.59 14.28; As27 10.88 4.31 13.23; As31 10.94 8.55 12.82; As35 10.89 12.91 13.20; C126 12.75 6.62 15.92; H127 13.64 6.64 15.29; H128 12.74 7.51 16.55; H129 12.76 5.73 16.54; H130 12.53 10.47 16.14; H131 12.99 10.51 15.55", "the saddle": "As4 8.64 7.49 15.77; As6 8.62 9.93 16.22; In14 10.80 6.76 14.36; In17 10.53 10.46 14.49; As27 10.92 4.32 13.25; As31 10.85 8.67 12.62; As35 10.92 12.84 13.28; C126 12.71 7.21 15.77; H127 13.66 7.59 15.40; H128 12.61 7.35 16.84; H129 12.77 6.11 15.62; H130 11.95 9.48 15.45; H131 12.10 8.49 15.47", "the path's end": "As4 8.61 7.50 15.79; As6 8.66 9.91 16.24; In14 10.49 6.60 14.14; In17 10.77 10.58 14.75; As27 10.91 4.22 13.17; As31 10.93 8.75 12.81; As35 10.86 12.84 13.25; C126 13.39 6.76 15.54; H127 14.37 6.75 16.03; H128 12.67 6.30 16.22; H129 13.46 6.18 14.62; H130 12.28 10.56 15.63; H131 13.13 7.80 15.33"}, "run_times": ["relaxations with the learned potential PET-MAD and D3(BJ) (129 atoms): 36 s on 8 vCPUs (AMD EPYC).", "search for the step's paths with the learned potential PET-MAD and D3(BJ), 2 runs (131 atoms): 1,408 to 1,432 s each on 16 vCPUs (Intel Xeon).", "r²SCAN+rVV10 relaxation in our DFT code, with the learned potential PET-MAD choosing the steps, 11 runs (126 to 131 atoms): 158 to 561 s each on 16 vCPUs (AMD EPYC, Intel Xeon).", "r²SCAN+rVV10 single point in our DFT code, with a search for lower electronic states, 13 runs (126 to 131 atoms): 278 to 889 s each on 16 vCPUs (AMD EPYC, Intel Xeon, Intel Xeon 6975P-C).", "r²SCAN+rVV10 relaxation of a molecule in our DFT code, with the learned potential PET-MAD choosing the steps, 3 runs (2 to 5 atoms): 15 to 25 s each on 8 vCPUs (AMD EPYC, Intel Xeon).", "r²SCAN+rVV10 single point of a molecule in our DFT code, with a search for lower electronic states, 3 runs (2 to 5 atoms): 18 to 42 s each on 8 vCPUs (AMD EPYC, AMD EPYC 9755, Intel Xeon).", "r²SCAN+rVV10 search for saddles and their ends in our DFT code, with the learned potential PET-MAD choosing the steps, 2 runs (131 atoms): 2,775 to 3,489 s each on 16 vCPUs (Intel Xeon).", "a run of our DFT code that needed more memory, 5 runs (126 to 131 atoms): 143 to 388 s each on 16 vCPUs (AMD EPYC, AMD EPYC 9755).", "r²SCAN+rVV10 single point in our DFT code, with a search for lower electronic states, 4 runs (131 atoms): 142 to 163 s each on 32 vCPUs (AMD EPYC).", "rev-vdW-DF2 single point of a molecule in our DFT code, with a search for lower electronic states, 3 runs (2 to 5 atoms): 9 to 21 s each on 8 vCPUs (AMD EPYC, AMD EPYC 9755).", "RPBE single point of a molecule in our DFT code, with a search for lower electronic states, 3 runs (2 to 5 atoms): 6 to 16 s each on 8 vCPUs (AMD EPYC, AMD EPYC 9755).", "HSE06-D3(BJ) single point of a molecule in our DFT code, with a search for lower electronic states, 3 runs (2 to 5 atoms): 9 to 18 s each on 8 vCPUs (AMD EPYC, AMD EPYC 9755).", "rev-vdW-DF2 single point in our DFT code, with a search for lower electronic states, 2 runs (126 to 129 atoms): 156 to 750 s each on 16 vCPUs (AMD EPYC, Intel Xeon).", "RPBE single point in our DFT code, with a search for lower electronic states, 2 runs (126 to 129 atoms): 144 to 352 s each on 16 vCPUs (AMD EPYC, Intel Xeon).", "HSE06-D3(BJ) single point in our DFT code, with a search for lower electronic states, 2 runs (126 to 129 atoms): 45 to 46 s each on one H100.", "rev-vdW-DF2 single points on 4 structures in our DFT code, with a search for lower electronic states, 2 runs (131 atoms): 1,144 to 1,226 s each on 16 vCPUs (AMD EPYC, Intel Xeon).", "RPBE single points on 4 structures in our DFT code, with a search for lower electronic states, 2 runs (131 atoms): 912 to 1,004 s each on 16 vCPUs (Intel Xeon, Intel Xeon 6975P-C).", "HSE06-D3(BJ) single points on 4 structures in our DFT code, with a search for lower electronic states, 2 runs (131 atoms): 169 to 179 s each on one H100.", "r²SCAN+rVV10 force constants by finite differences in our DFT code, 10 runs (126 to 131 atoms): 1,661 to 5,636 s each on 16 vCPUs (AMD EPYC, AMD EPYC 9755, Intel Xeon, Intel Xeon 6975P-C).", "r²SCAN+rVV10 force constants by finite differences in our DFT code, 3 runs (2 to 5 atoms): 22 to 158 s each on 8 vCPUs (AMD EPYC, AMD EPYC 9755).", "search for the lowest product with the learned potential PET-MAD and D3(BJ) (131 atoms): 282 s on 16 vCPUs (AMD EPYC)."]}